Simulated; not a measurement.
{"material": "amorphous As₅₀In₁₀Ge₈Se₃₂", "nominal_atomic_percent": {"As": 50.0, "Ge": 8.0, "In": 10.0, "Se": 32.0}, "how_its_cells_were_made": "A learned potential (a NEP) cooled 6 melts of about 100 atoms (starting temperature 1200 K) at 0.7 K/ps, under 0.3 GPa, and another, PET-MAD, annealed them. VASP, in r²SCAN+rVV10 without spin, then relaxed each glass's atoms and volume at 0 K. The melts were cooled under a load, which was chosen to bring six trial glasses near their measured densities. So fast a quench leaves more disorder than a real glass has, and the composition may really crystallise or unmix.", "cell": "Number 1 of 6. One cell's values scatter about the glass's.", "atoms_in_the_cell": {"As": 50, "Ge": 8, "In": 10, "Se": 32}, "structure": {"method": "A learned potential's quench, last relaxed in r²SCAN+rVV10 by our DFT code.", "cubic_cell_side_angstrom": 13.904, "positions_angstrom": {"As": [[3.27, 4.59, 6.0], [8.25, 12.72, 4.91], [4.14, 4.72, 10.55], [8.64, 6.72, 3.87], [10.29, 6.94, 11.21], [6.84, 5.9, 13.12], [1.49, 12.7, 9.18], [6.61, 3.6, 2.65], [5.74, 8.3, 10.48], [10.59, 0.9, 3.95], [6.2, 0.47, 1.74], [11.32, 11.95, 12.65], [12.01, 5.08, 0.84], [4.29, 7.15, 8.81], [5.4, 8.03, 6.77], [6.33, 6.06, 7.91], [11.86, 12.62, 4.39], [6.92, 1.36, 3.96], [1.54, 1.95, 0.79], [10.49, 9.52, 4.97], [5.69, 1.46, 9.56], [9.59, 4.62, 11.56], [1.78, 9.8, 12.26], [10.32, 6.75, 7.16], [6.65, 4.63, 10.99], [0.27, 6.21, 11.92], [0.62, 11.77, 11.4], [2.75, 3.34, 12.05], [9.56, 7.43, 0.69], [11.87, 4.12, 12.51], [10.25, 13.72, 1.71], [5.46, 3.98, 6.86], [4.6, 3.94, 1.27], [2.12, 13.29, 12.76], [13.4, 7.05, 0.24], [2.11, 5.36, 13.44], [9.35, 7.97, 9.13], [4.83, 7.22, 12.55], [8.34, 8.71, 2.44], [6.47, 5.58, 4.2], [4.33, 2.06, 13.51], [6.85, 12.03, 1.53], [5.35, 11.02, 3.21], [8.36, 7.84, 12.5], [8.98, 11.85, 2.71], [8.66, 8.13, 5.92], [4.05, 3.07, 8.71], [11.98, 8.57, 6.77], [10.23, 11.74, 6.11], [4.59, 6.72, 3.04]], "Ge": [[0.43, 4.18, 0.97], [8.37, 1.14, 0.77], [5.87, 8.67, 2.19], [13.86, 12.9, 5.85], [11.65, 8.77, 0.17], [6.22, 2.37, 11.86], [13.36, 2.14, 7.66], [3.71, 6.93, 5.39]], "In": [[5.34, 12.7, 9.27], [4.06, 10.23, 11.04], [9.43, 2.79, 7.58], [11.78, 4.4, 4.92], [11.6, 1.34, 10.57], [3.3, 3.24, 3.65], [0.85, 10.66, 2.11], [7.98, 12.24, 11.24], [3.33, 13.18, 3.19], [0.61, 7.24, 3.71]], "Se": [[11.96, 6.83, 3.9], [7.5, 11.37, 8.85], [11.35, 1.92, 13.19], [1.19, 8.07, 10.7], [4.76, 0.95, 4.89], [0.16, 1.86, 9.9], [6.57, 11.01, 5.29], [13.34, 4.39, 7.02], [3.33, 11.19, 8.53], [10.73, 3.78, 9.62], [2.85, 11.9, 0.76], [9.19, 3.99, 5.39], [9.1, 11.3, 13.37], [0.13, 0.42, 13.57], [7.64, 1.06, 8.26], [8.22, 1.08, 12.22], [12.28, 2.41, 3.31], [5.46, 9.22, 13.81], [2.1, 8.45, 1.98], [11.32, 0.91, 7.47], [1.68, 7.97, 5.93], [1.5, 1.21, 3.06], [1.62, 11.59, 4.58], [11.87, 9.72, 11.91], [5.31, 12.43, 11.93], [1.0, 4.64, 3.25], [10.74, 12.76, 10.44], [8.62, 3.47, 1.35], [11.09, 9.6, 8.79], [13.62, 11.67, 7.92], [12.19, 10.48, 1.8], [1.14, 0.99, 6.36]]}}, "density": {"method": "The volume that VASP's r²SCAN+rVV10 gave after the learned potential's quench.", "known_error": "It was about 4% under the measured density in 32 chalcogenide glasses and films.", "g_per_cm3": 4.94}, "thermal_conductivity": {"method": "Calculated by the harmonic theory of Allen and Feldman, in r²SCAN+rVV10 without spin, by our plane-wave PAW DFT code. That relaxed the cell's atoms again at its volume, to 0.003 eV/Å, and found its force constants by perturbation theory, at 300 eV and Γ. They were interpolated to 4×4×4 wavevectors, with the long-ranged forces of the Born charges. A mode's diffusivity sums its couplings to the others by the heat flux, and we gave that sum's delta function a Gaussian's standard deviation of 0.43 meV, which is four spacings of the lower half of the modes. The modes have Bose–Einstein statistics, and the structure is frozen at every temperature. Anharmonicity, the long free paths of sound waves, any electrons' heat and a film's interfaces are left out.", "known_error": "It usually reads low, and it failed its check on changes. For about 35 chalcogenide glasses and films at room temperature, it gave a median of about 0.75 of the measured value, and 0.6 to 1.15 for eight in ten. Most bulk selenides read about 0.7, as did Ge₂Sb₂Te₅, the best-measured film, while one laboratory's films and two Te-rich glasses mostly read high. It followed the changes among bulk Ge–Ga–Se glasses, but among like tellurides it did worse than assuming none. Other temperatures are unchecked, and many such glasses soften or crystallise below 600 K.", "at_300_k_w_per_m_k": 0.184, "along_x_y_and_z_at_300_k_w_per_m_k": [0.163, 0.199, 0.189], "by_temperature_w_per_m_k": {"100 K": 0.164, "150 K": 0.175, "200 K": 0.18, "250 K": 0.182, "300 K": 0.184, "400 K": 0.185, "500 K": 0.186, "600 K": 0.186}}, "dielectric_response": {"method": "Perturbation theory in r²SCAN+rVV10 by our DFT code, on one shifted k-point, with the ions' part from the harmonic modes at Γ. One soft mode can dominate that part in a cell.", "known_error": "These weren't checked against measurements, and defect levels in a quenched cell's gap can inflate them. In 99 chalcogenide cells the electronic constant was a median 6% above that of a method in VASP, and the static one 9%. In this cell, the program warned that the k-points may be too few for this response.", "electronic_dielectric_constant": 11.4, "static_dielectric_constant": 15.9, "mean_born_charges_e": {"As": 0.18, "Ge": 2.21, "In": 3.11, "Se": -1.8}}, "run_times": ["r²SCAN+rVV10 relaxation, perturbation theory with a field and Allen–Feldman sums in our DFT code (100 atoms): 584 s on 16 vCPUs (AMD EPYC)."]}